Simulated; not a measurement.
{"formula": "KAgPuTe3", "space_group": "Cmcm", "property": "electric field gradients and quadrupole couplings", "method": {"name": "r²SCAN+rVV10", "program": "dft", "known_error": "In our tests on 74 crystals, none a known magnet or with a U, 83 quadrupole couplings lay typically 10% from the measured ones, but small ones can be far off, and in four salts with nearly degenerate d orbitals Fe's Mössbauer splittings were mostly 1.6 to 3 times too large."}, "notes": ["The gradients are for atoms at rest. Vzz is the tensor's principal value of largest size. A coupling is the size of eQVzz/h, for the isotope's tabulated quadrupole moment Q (Stone, IAEA, INDC(NDS)-0833, 2021). A site's number counts its element's sites in the structure's order.", "Spin–orbit coupling is left out, which can move the gradients at and beside Pu and Te. In our tests it moved some heavy elements' by next to nothing, and Bi's in Bi₂Se₃ by over half.", "The gradients are those of the magnetic state, whose order, uneven filling of the orbitals or slight distortion can give a site a gradient or an asymmetry that the structure's symmetry forbids. Where it makes a site's atoms differ, the largest is given. An NQR line leaves out the hyperfine field of that order, which would split it.", "The remaining notes are on the crystal's structure and ground state.", "A partly filled 5f shell has several states in r²SCAN, and a calculation can end in one that is up to 0.1 eV per atom above the lowest, with another gap and another ranking of the magnetic orders.", "The ground state's band edges weren't searched for again with spin–orbit coupling, so its gap with that may be too wide. The ground state's two gaps alone don't show whether spin–orbit coupling has inverted the bands.", "r²SCAN+rVV10 can choose the wrong magnetic order, or give one to a crystal that really has none."], "caution": "Some of these results are doubtful; see the notes after them.", "values": {"sites": {"K": {"Vzz_1e21_V_per_m2": -0.126, "asymmetry": 0.33, "Vzz_axis": "along a", "isotope": "39K", "quadrupole_coupling_size_MHz": 0.184, "highest_NQR_line_MHz": 0.094}, "Ag": {"Vzz_1e21_V_per_m2": -2.04, "asymmetry": 0.07}, "Pu": {"Vzz_1e21_V_per_m2": null}, "Te1": {"Vzz_1e21_V_per_m2": 13.8, "asymmetry": 0.63}, "Te2": {"Vzz_1e21_V_per_m2": 13.1, "asymmetry": 0.1}}}, "structure": {"cell": {"a": 4.478, "b": 15.184, "c": 11.454}, "sites": [["K", "4c", 0, 0.2452, 0.25], ["Ag", "4c", 0, 0.5364, 0.25], ["Pu", "4a", 0, 0, 0], ["Te", "4c", 0, 0.925, 0.25], ["Te", "8f", 0, 0.3658, 0.5473]], "relaxed_in": "r²SCAN+rVV10", "starting_structure": "a calculated one from the Open Quantum Materials Database"}, "ground_state": {"method": "r²SCAN+rVV10", "program": "dft", "energy_above_hull_meV_per_atom": 13, "magnetic_order": "antiferromagnetic"}, "notes_on_the_results": {"notes": ["In 10²¹ V/m², Vzz comes out as −15.8 (asymmetry 0.97) at Pu. That isn't given as a value, since the f shell may be partly filled, and this calculation can't be relied on for which of its orbitals are filled.", "Where the asymmetry is near 1, Vzz's sign and axis say little.", "The remaining notes are on the crystal's structure and ground state.", "The ground state's moments on plutonium are the spins alone, without the orbital moments that spin–orbit coupling brings. The real moments on plutonium, and their order, may be quite different, or they may vanish.", "In r²SCAN+rVV10, a gap as narrow as this crystal's is often half the real one, or less."]}, "run_times": {"this_property": ["r²SCAN+rVV10 single point with electric field gradients (24 atoms, 144 k-points, spin-polarised): 5.9 min on 16 vCPUs (Intel Xeon)."]}}